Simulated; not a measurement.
{"molecule": "SiMe2(OMe)2", "what": "The cross section and rate for the ionisation of dimethoxydimethylsilane by electrons, with its polarisability, in the gas", "formula": "C4H12O2Si", "ligands": {"Me": "methyl", "OMe": "methoxo"}, "about": "Each species is calculated as one molecule in vacuum, in its lowest form found. Molecules are chosen to fill series, and some have never been made.", "series": ["The ions of MMe2(OMe)2, in the gas", "The ions of Si(OMe)2X2, in the gas", "The ions of SiMe2X2, in the gas", "The ions of SiMeₙ(OMe)2, in the gas", "The ions of SiMe₄₋ₙ(OMe)ₙ, in the gas", "The ions of SiMe2(OMe)ₙ, in the gas"], "method": {"structure": "The lowest form found of the neutral, a singlet, from starts that the learned potential OrbMol-v2 proposed. It was relaxed in ωB97X-D3(BJ), in PySCF.", "cross_section": "The binary-encounter-Bethe (BEB) model of Kim and Rudd (Phys. Rev. A 50, 3954), a formula with no fitted constant, on the binding and kinetic energies of Hartree–Fock orbitals from PySCF 2.15.1. Those are in def2-TZVP. The level with the largest share (80%) of the orbital that ωB97X-D3(BJ)'s ion lacks is moved to ωB97M-V's vertical ionisation energy, as is any that lies above that, and the others keep Hartree–Fock's energies, which are often too deep. The rates depend strongly on those levels, so they're rougher than the peak. It's the total over all the ions that a collision gives, but leaves out excitation followed by autoionisation. Orbitals of like energies are listed together. Atoms beyond Ne have that basis uncontracted, and SBKJC core potentials, after Huo and Kim (Chem. Phys. Lett. 319, 576). Ionisation from those cores is left out.", "on_G₀W₀'s_levels": "The same sum, on ωB97X-D3(BJ)'s orbitals in that basis, with their binding energies from PySCF's G₀W₀ (density-fitted, by analytic continuation), and with no level moved. Each estimates a band of the photoelectron spectrum, without spin–orbit coupling, though beyond about 20 eV a real band often breaks up into satellites. Levels that DFT puts deeper than 40 eV only keep DFT's energies, and are marked so. A level's make-up is Löwdin's, in the free atoms' orbitals.", "dipole_and_polarisability": "ωB97M-V without its VV10 term, in PySCF, with all electrons in x2c-TZVPPall and diffuse functions. The polarisability is the electronic part alone, from the dipole in small static fields."}, "checks_against_measurements": ["On 13 measured peak cross sections of main-group molecules (etchants, CO2 and halides of Si, Ga, Ge and Sn), BEB on Hartree–Fock's levels is off by a mean of 1.54 Å² (20.6%), and it misses the limits that were set beforehand (20% in values, 50% in their differences, and 85% of those with the right sign). Its mean signed error is -9.8%, and its largest is 3.71 Å². Its differences between related molecules are 38% off, and 10 of the 11 that are clearly not zero have the right sign. On those 13, BEB on G₀W₀'s levels is off by 22.7%, and misses the limits too. On 7 more (alcohols, oxides of nitrogen and C2H2), which are too few to judge, the two are off by 12.5% and 20.6%, or 16.1% and 19.5% with a rough value for SiMe4.", "The rates, and the cross sections away from the peak, aren't checked.", "On 240 measured photoelectron bands up to 20 eV, of 50 small closed-shell molecules with no metal (matched in order), G₀W₀ is off by a mean of 0.24 eV (1.6%) and at most 1.0 eV, which passes the limit of 3% that was set beforehand. On 58 measured first bands of closed shells, many with heavy atoms, G₀W₀ is off by a mean of 0.15 eV (1.3%) and at most 0.5 eV, which passes the limit of 3% that was set beforehand. Radicals' aren't checked.", "On 16 measured polarisabilities (of hydrides, halides, three metallocenes and OsO4), ωB97M-V is off by a mean of 0.31 Å³ (3.6%), which passes the limit of 6% that was set beforehand, as do its trends. It had no case like this one, so this counts as unchecked."], "vertical_ionisation_energy_eV": {"ωB97M-V": 10.06, "PBE0-D3(BJ)": 9.65, "r²SCAN-D4": 9.31, "B2GP-PLYP-D3(BJ)": 9.98, "CCSD(T)": 10.29}, "Hartree–Fock_orbitals_[binding_eV,kinetic_eV,electrons]": [[11.4, 39.0, 2, "moved to the ionisation energy"], [12.1, 52.1, 4], [13.1, 41.1, 4], [14.0, 35.9, 2], [14.6, 26.7, 4], [14.9, 26.6, 2], [15.4, 25.6, 2], [16.5, 36.8, 4], [16.9, 40.5, 2], [17.3, 34.7, 2], [17.7, 41.4, 2], [19.2, 39.7, 2], [24.8, 39.8, 4], [25.3, 35.1, 2], [26.1, 31.4, 2], [36.5, 68.7, 4], [305.8, 436.0, 8], [558.9, 794.4, 4]], "BEB_cross_section_Å²": {"12 eV": 0.228, "15 eV": 1.25, "20 eV": 4.69, "30 eV": 10.3, "50 eV": 15.3, "70 eV": 16.7, "100 eV": 16.5, "200 eV": 13.4, "500 eV": 7.99, "1000 eV": 4.87}, "its_peak": {"eV": 80, "Å²": 16.8}, "BEB_rate_coefficient_for_Maxwellian_electrons_m³_per_s": {"kT = 2 eV": {"value": 2.1e-16, "with_the_methods'_highest_and_lowest_ionisation_energies": [1.9e-16, 2.7e-16]}, "kT = 3 eV": {"value": 2.1e-15, "with_the_methods'_highest_and_lowest_ionisation_energies": [2e-15, 2.4e-15]}, "kT = 5 eV": {"value": 1.6e-14, "with_the_methods'_highest_and_lowest_ionisation_energies": [1.6e-14, 1.8e-14]}, "kT = 10 eV": {"value": 1e-13, "with_the_methods'_highest_and_lowest_ionisation_energies": [9.9e-14, 1e-13]}}, "on_G₀W₀'s_levels": {"G₀W₀_levels_[binding_eV,kinetic_eV,electrons,make-up]": [[10.5, 49.1, 2, "49% O 2p, 32% C 2p"], [10.9, 54.2, 4, "65% O 2p"], [12.0, 45.8, 2, "48% O 2p, 23% C 2p"], [12.1, 38.1, 2, "39% C 2p, 27% O 2p"], [13.1, 37.1, 2, "50% C 2p"], [13.9, 27.5, 4, "58% C 2p, 38% H 1s"], [14.2, 27.7, 2, "57% C 2p, 36% H 1s"], [14.5, 26.6, 2, "57% C 2p, 29% H 1s"], [15.3, 34.2, 4, "48% C 2p, 24% H 1s"], [15.7, 37.2, 2, "40% C 2p, 33% O 2p"], [15.9, 32.5, 2, "45% C 2p, 28% O 2p"], [16.4, 42.2, 2, "45% O 2p, 32% C 2p"], [17.5, 39.3, 2, "39% O 2p, 30% C 2p"], [22.2, 41.5, 4, "42% C 2s, 34% H 1s"], [22.4, 35.9, 2, "47% C 2s, 34% H 1s"], [23.1, 31.9, 2, "46% C 2s, 30% H 1s"], [31.0, 68.6, 4, "64% O 2s"], [279.8, 435.5, 8, "99% C 1s", "DFT's"], [522.5, 793.8, 4, "100% O 1s", "DFT's"]], "BEB_cross_section_Å²": {"12 eV": 0.316, "15 eV": 1.83, "20 eV": 5.96, "30 eV": 12.2, "50 eV": 17.5, "70 eV": 18.8, "100 eV": 18.5, "200 eV": 14.8, "500 eV": 8.77, "1000 eV": 5.33}, "its_peak": {"eV": 78, "Å²": 18.8}, "BEB_rate_coefficient_for_Maxwellian_electrons_m³_per_s": {"kT = 2 eV": 2.8e-16, "kT = 3 eV": 2.7e-15, "kT = 5 eV": 2.1e-14, "kT = 10 eV": 1.2e-13}, "agreement": "Its first level, at 10.48 eV, is 4% above ωB97M-V's vertical ionisation energy. Its peak is 12% above that on Hartree–Fock's levels, and its rate at kT = 3 eV is 31% above theirs."}, "in_ωB97M-V": {"dipole_moment_D": 0.3, "mean_polarisability_Å³": 12.3}, "atoms_in_ωB97X-D3(BJ)_Å": "Si 0.000 0.000 0.000; C 1.187 1.259 -0.674; H 1.451 1.033 -1.719; H 2.114 1.270 -0.079; H 0.756 2.272 -0.637; C 0.677 -1.729 0.005; H 1.581 -1.797 0.631; H -0.065 -2.446 0.389; H 0.943 -2.041 -1.017; C -2.184 1.061 -1.132; O -1.381 -0.081 -0.902; H -1.669 1.792 -1.781; H -3.110 0.745 -1.637; H -2.455 1.567 -0.188; C -1.249 -0.195 2.362; O -0.360 0.520 1.526; H -0.821 -1.165 2.672; H -2.215 -0.388 1.861; H -1.439 0.402 3.267", "run_times": ["ωB97X-D3(BJ) relaxations of a neutral species, with its vibrations, and its single points in four functionals and with spin–orbit coupling, and its ions at that structure, its Hartree–Fock orbitals and its dipole in small fields, in PySCF (19 atoms): 737 s on 8 vCPUs (AMD EPYC).", "ωB97X-D3(BJ) single points of a neutral and its cation, with the neutral's Hartree–Fock orbitals and G0W0 levels, in PySCF (19 atoms): 82 s on 8 vCPUs (Intel Xeon)."]}